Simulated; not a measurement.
{"material": "amorphous Ga₀.₈Al₀.₂O₁.₅ on GaAs", "family": "amorphous insulators on silicon, germanium and other cubic channels", "design": {"channel": "GaAs", "host": "Ga", "guest": "Al", "share": 0.2, "nitrogen": 0}, "what": "one periodic stack of amorphous Ga₀.₈Al₀.₂O₁.₅ and GaAs(001), with two interfaces", "formula": "Al12Ga96As40O102", "method": "A stack is periodic, with two abrupt interfaces on GaAs(001), and has no native oxide, interlayer, hydrogen or fixed charge. Both of the channel's faces end in Ga. The insulator has just enough extra anions to take the electrons of the faces' cut bonds. The insulator was melted and quenched between the faces by the learned potential PET-MAD, with every mass set to 25 u, under restraints that keep the channel whole, its back bonds free of anions, the anions apart and the film unpolarised. Then r²SCAN relaxed it for up to about eight steps at one k-point, with the channel's inner planes held, and lined up the two sides by the potentials at their atoms. The insulator's edges are medians over 6 cells of the glass alone, which PET-MAD quenched and r²SCAN relaxed. They are from PBE0 with 1/ε∞ of exact exchange, in one snapshot of PET-MAD's zero-point and 300 K vibrations. The channel's edges are HSE06's at r²SCAN's lattice, with the valence edge raised as spin–orbit coupling raises r²SCAN's. The code is our DFT code, but for the channel's lattice and spin–orbit shift and the glass's ε∞, which are VASP's.", "check_against_measurements": {"summary": "This method failed its check, against internal photoemission from one group on 12 channels and photoemission from seven groups on silicon. Between channels, a change in the insulator's conduction edge over the channel's valence edge was 0.68 eV off (root mean square), where 0.5 was allowed and predicting no change gives 0.70. A change of insulator was 0.69 eV off for electrons, against 0.64, and 0.87 for holes, against 0.92. Without silica, both were about twice as far off as predicting no change. Against internal photoemission, the conduction edges of insulators other than silica lay 0.5 eV too low on silicon, on average, and 0.5 eV too high on germanium. Barriers for holes were 0.7 eV too high on average, and Al₂O₃'s and HfO₂'s on silicon 0.9 to 2.3 eV too high. Nine of the alloy channels weren't compared, SiGe among them. The channel's gap, which the barrier for electrons subtracts, is unchecked, as are the density, the permittivity and the bonds.", "properties": {}}, "caveats": ["The potential feels no long-range field, and it sets where the ions near the interface end up, and so the interface's dipole. Melting eight pairs again in r²SCAN moved their mean barriers by up to 0.7 eV, and the standard errors leave that out.", "A stack has a gap if r²SCAN gives it over 0.3 eV at its one k-point. The others are averaged in, and the mean is unsound if they are the majority.", "By our own rule, a cell is partly crystallised if its cations' strongest Bragg peak is over half a perfect crystal's. Glassy ones have 0.15 to 0.4 of it, and some lie between.", "The hybrid's gaps of these glasses can miss those of real films by about 2 eV either way. Silica's is 9.9 eV against a measured 8.9 (Afanas'ev and Stesmans, 2000)."], "this_stack": {"electron_barrier_ev": 0.56, "hole_barrier_ev": 3.22, "r2scan_gap_at_one_k_point_ev": 1.517}, "mean_of_all_stacks": {"electron_barrier_ev": 0.15, "hole_barrier_ev": 3.63, "percent_with_a_gap": 100.0}, "partly_crystallised": false, "strongest_bragg_peak_of_the_cations": 0.253, "mean_atom_of_the_channel_faces": {"bonds_to_insulator_anions": 2.125, "bonds_to_insulator_cations": 0.125, "bonds_along_the_face": 0.0, "share_with_under_four_bonds": 0.0}, "largest_force_left_ev_angstrom": 0.091, "quench_ps": 14.7, "structure_from_learned_potential": {"lattice_angstrom": [[11.336, 0.0, 0.0], [0.0, 11.336, 0.0], [0.0, 0.0, 31.972]], "sites_fractional": [["Ga", 0.0164, 0.0197, 0.439], ["Ga", 0.2244, 0.2356, 0.4484], ["Ga", 0.9919, 0.4992, 0.4464], ["Ga", 0.1873, 0.7474, 0.4627], ["Ga", 0.517, 0.0222, 0.4445], ["Ga", 0.7461, 0.2135, 0.4463], ["Ga", 0.5143, 0.514, 0.4318], ["Ga", 0.7417, 0.7337, 0.442], ["As", 0.1284, 0.3822, 0.4024], ["As", 0.3708, 0.1297, 0.4015], ["As", 0.1324, 0.8734, 0.4017], ["As", 0.3587, 0.6287, 0.3996], ["As", 0.6359, 0.364, 0.4012], ["As", 0.876, 0.1241, 0.3948], ["As", 0.6275, 0.8803, 0.4013], ["As", 0.8742, 0.6211, 0.3981], ["Ga", 0.0032, 0.2569, 0.3554], ["Ga", 0.2557, 0.9997, 0.3556], ["Ga", 0.0016, 0.7522, 0.356], ["Ga", 0.2525, 0.5007, 0.3544], ["Ga", 0.4983, 0.2513, 0.3558], ["Ga", 0.7488, 0.9989, 0.3537], ["Ga", 0.4944, 0.7478, 0.357], ["Ga", 0.7494, 0.4969, 0.3542], ["As", 0.125, 0.125, 0.3103], ["As", 0.375, 0.375, 0.3103], ["As", 0.125, 0.625, 0.3103], ["As", 0.375, 0.875, 0.3103], ["As", 0.625, 0.125, 0.3103], ["As", 0.875, 0.375, 0.3103], ["As", 0.625, 0.625, 0.3103], ["As", 0.875, 0.875, 0.3103], ["Ga", 0.0, 0.0, 0.2659], ["Ga", 0.25, 0.25, 0.2659], ["Ga", 0.0, 0.5, 0.2659], ["Ga", 0.25, 0.75, 0.2659], ["Ga", 0.5, 0.0, 0.2659], ["Ga", 0.75, 0.25, 0.2659], ["Ga", 0.5, 0.5, 0.2659], ["Ga", 0.75, 0.75, 0.2659], ["As", 0.125, 0.375, 0.2216], ["As", 0.375, 0.125, 0.2216], ["As", 0.125, 0.875, 0.2216], ["As", 0.375, 0.625, 0.2216], ["As", 0.625, 0.375, 0.2216], ["As", 0.875, 0.125, 0.2216], ["As", 0.625, 0.875, 0.2216], ["As", 0.875, 0.625, 0.2216], ["Ga", 0.0, 0.25, 0.1773], ["Ga", 0.25, 0.0, 0.1773], ["Ga", 0.0, 0.75, 0.1773], ["Ga", 0.25, 0.5, 0.1773], ["Ga", 0.5, 0.25, 0.1773], ["Ga", 0.75, 0.0, 0.1773], ["Ga", 0.5, 0.75, 0.1773], ["Ga", 0.75, 0.5, 0.1773], ["As", 0.125, 0.125, 0.133], ["As", 0.375, 0.375, 0.133], ["As", 0.125, 0.625, 0.133], ["As", 0.375, 0.875, 0.133], ["As", 0.625, 0.125, 0.133], ["As", 0.875, 0.375, 0.133], ["As", 0.625, 0.625, 0.133], ["As", 0.875, 0.875, 0.133], ["Ga", 0.0089, 0.9956, 0.0883], ["Ga", 0.2527, 0.2484, 0.0881], ["Ga", 0.0018, 0.4972, 0.089], ["Ga", 0.2552, 0.7494, 0.0888], ["Ga", 0.5065, 0.0051, 0.0867], ["Ga", 0.7491, 0.2457, 0.0877], ["Ga", 0.5033, 0.5006, 0.086], ["Ga", 0.7529, 0.7472, 0.0879], ["As", 0.1264, 0.374, 0.044], ["As", 0.3876, 0.1403, 0.0434], ["As", 0.1379, 0.8713, 0.0426], ["As", 0.3849, 0.6399, 0.0411], ["As", 0.6231, 0.3676, 0.041], ["As", 0.8878, 0.1243, 0.0449], ["As", 0.6456, 0.8837, 0.0423], ["As", 0.8836, 0.6234, 0.044], ["Ga", 0.9942, 0.2593, 0.9977], ["Ga", 0.2849, 0.9911, 0.0043], ["Ga", 0.0197, 0.7348, 0.9983], ["Ga", 0.2398, 0.5176, 0.0042], ["Ga", 0.4781, 0.2824, 0.9867], ["Ga", 0.815, 0.9679, 0.9993], ["Ga", 0.5041, 0.7876, 0.9973], ["Ga", 0.7821, 0.4689, 0.005], ["O", 0.3394, 0.8397, 0.5651], ["O", 0.7721, 0.2822, 0.9083], ["Ga", 0.8736, 0.0137, 0.5169], ["Al", 0.9557, 0.4187, 0.6563], ["Ga", 0.8037, 0.4313, 0.5231], ["Ga", 0.3734, 0.1975, 0.8566], ["O", 0.3072, 0.2479, 0.8067], ["O", 0.761, 0.8196, 0.726], ["O", 0.6782, 0.5324, 0.5366], ["O", 0.5205, 0.2102, 0.7635], ["Ga", 0.9824, 0.2507, 0.504], ["Ga", 0.8569, 0.6731, 0.7103], ["O", 0.7352, 0.7191, 0.593], ["Al", 0.3087, 0.9015, 0.515], ["O", 0.6622, 0.3278, 0.5193], ["O", 0.2037, 0.5058, 0.5626], ["Ga", 0.8646, 0.1545, 0.9181], ["O", 0.4347, 0.6577, 0.6184], ["O", 0.033, 0.1998, 0.8001], ["Ga", 0.9794, 0.9747, 0.6499], ["Ga", 0.1675, 0.8062, 0.5748], ["O", 0.9463, 0.927, 0.4781], ["O", 0.7195, 0.1061, 0.7525], ["Ga", 0.177, 0.8427, 0.864], ["Al", 0.6442, 0.798, 0.9069], ["Ga", 0.1637, 0.3428, 0.8844], ["O", 0.8905, 0.3711, 0.9779], ["O", 0.1964, 0.251, 0.5853], ["Al", 0.4072, 0.6093, 0.7697], ["O", 0.1411, 0.1671, 0.8781], ["O", 0.9237, 0.5536, 0.5342], ["O", 0.7415, 0.1294, 0.5827], ["Ga", 0.3763, 0.44, 0.9236], ["O", 0.9979, 0.7588, 0.5655], ["Al", 0.5337, 0.5642, 0.8567], ["O", 0.8509, 0.922, 0.6184], ["Ga", 0.0957, 0.5817, 0.9161], ["O", 0.8415, 0.4865, 0.8632], ["O", 0.1356, 0.5766, 0.6975], ["O", 0.0377, 0.4511, 0.7674], ["O", 0.6493, 0.6622, 0.8758], ["O", 0.8004, 0.0243, 0.945], ["O", 0.2592, 0.0699, 0.9549], ["Ga", 0.641, 0.4611, 0.7346], ["Ga", 0.403, 0.7279, 0.671], ["O", 0.8122, 0.7266, 0.4961], ["O", 0.2384, 0.6177, 0.7813], ["O", 0.465, 0.5703, 0.9073], ["O", 0.0839, 0.1577, 0.4651], ["Ga", 0.9593, 0.8401, 0.795], ["Ga", 0.6044, 0.5645, 0.9354], ["Ga", 0.5421, 0.4361, 0.5324], ["O", 0.141, 0.9531, 0.6018], ["O", 0.5199, 0.1641, 0.9453], ["O", 0.5416, 0.3852, 0.9411], ["Ga", 0.4399, 0.0236, 0.931], ["Ga", 0.2446, 0.5764, 0.8415], ["O", 0.457, 0.5108, 0.4887], ["O", 0.4117, 0.9113, 0.9758], ["Ga", 0.0387, 0.4638, 0.5605], ["O", 0.33, 0.8259, 0.8493], ["O", 0.5396, 0.2028, 0.8559], ["O", 0.4063, 0.5746, 0.8267], ["O", 0.3713, 0.6108, 0.7091], ["O", 0.9054, 0.3367, 0.5582], ["O", 0.7612, 0.2262, 0.8183], ["Ga", 0.6047, 0.2778, 0.9022], ["Ga", 0.3238, 0.5357, 0.6016], ["O", 0.9814, 0.7194, 0.7489], ["Ga", 0.7061, 0.6923, 0.5391], ["O", 0.4118, 0.4235, 0.5669], ["O", 0.9362, 0.7166, 0.6588], ["O", 0.6377, 0.3383, 0.6992], ["O", 0.5209, 0.7121, 0.7688], ["Ga", 0.946, 0.2017, 0.6805], ["O", 0.2645, 0.3683, 0.741], ["O", 0.3235, 0.3039, 0.8965], ["Ga", 0.1362, 0.096, 0.5718], ["O", 0.8301, 0.1692, 0.4959], ["O", 0.6024, 0.6501, 0.4537], ["Ga", 0.4516, 0.9298, 0.848], ["Al", 0.5201, 0.94, 0.6618], ["O", 0.8582, 0.3028, 0.6437], ["Ga", 0.4068, 0.3226, 0.7683], ["O", 0.1364, 0.6833, 0.8672], ["Ga", 0.8419, 0.661, 0.872], ["O", 0.8838, 0.0508, 0.6906], ["O", 0.1621, 0.8318, 0.5144], ["O", 0.928, 0.8581, 0.9751], ["O", 0.3645, 0.0481, 0.8785], ["Al", 0.2057, 0.2732, 0.6416], ["O", 0.4888, 0.4653, 0.7602], ["O", 0.9879, 0.1156, 0.5461], ["O", 0.5986, 0.7242, 0.9551], ["O", 0.698, 0.6101, 0.717], ["O", 0.7455, 0.94, 0.5383], ["Ga", 0.2699, 0.4821, 0.6989], ["O", 0.1009, 0.362, 0.5163], ["O", 0.0124, 0.1608, 0.9499], ["Ga", 0.0787, 0.6397, 0.6482], ["Ga", 0.4815, 0.7921, 0.5849], ["O", 0.2587, 0.1384, 0.6585], ["O", 0.3473, 0.7714, 0.4802], ["O", 0.0119, 0.5107, 0.6176], ["O", 0.8986, 0.9874, 0.7778], ["Ga", 0.6129, 0.188, 0.7145], ["O", 0.3657, 0.8922, 0.6587], ["O", 0.201, 0.6941, 0.6176], ["O", 0.4222, 0.9907, 0.4902], ["Ga", 0.8794, 0.7631, 0.6064], ["O", 0.2517, 0.0483, 0.5338], ["Ga", 0.8781, 0.4424, 0.9195], ["O", 0.557, 0.9843, 0.8107], ["Ga", 0.8815, 0.2086, 0.5947], ["O", 0.8909, 0.3865, 0.4733], ["Ga", 0.3877, 0.1299, 0.5215], ["O", 0.5764, 0.9137, 0.6093], ["O", 0.9168, 0.0544, 0.8757], ["O", 0.7467, 0.5174, 0.9506], ["O", 0.9369, 0.6169, 0.9189], ["O", 0.9007, 0.5018, 0.6995], ["O", 0.1684, 0.4235, 0.8341], ["O", 0.6059, 0.4259, 0.8554], ["O", 0.9059, 0.2632, 0.7336], ["O", 0.5457, 0.8001, 0.6866], ["O", 0.888, 0.7305, 0.8249], ["O", 0.0006, 0.1286, 0.627], ["Al", 0.6212, 0.7426, 0.7304], ["Ga", 0.0962, 0.6035, 0.7542], ["Ga", 0.0474, 0.08, 0.8399], ["Ga", 0.2271, 0.983, 0.6555], ["O", 0.0858, 0.9237, 0.8232], ["Ga", 0.4734, 0.6777, 0.4896], ["O", 0.2858, 0.4206, 0.6456], ["O", 0.0749, 0.3184, 0.6706], ["O", 0.5083, 0.1575, 0.5547], ["Ga", 0.7977, 0.9749, 0.7312], ["Al", 0.9007, 0.4148, 0.7456], ["O", 0.621, 0.1264, 0.4711], ["Ga", 0.9145, 0.9147, 0.9167], ["Ga", 0.7484, 0.3913, 0.8301], ["Ga", 0.6534, 0.1668, 0.5313], ["O", 0.0902, 0.9286, 0.9095], ["O", 0.3202, 0.2666, 0.4967], ["Ga", 0.2576, 0.3572, 0.5418], ["O", 0.1308, 0.6237, 0.9737], ["O", 0.0997, 0.9193, 0.6815], ["O", 0.0616, 0.6411, 0.4748], ["Ga", 0.1493, 0.331, 0.7872], ["O", 0.5411, 0.9106, 0.8997], ["O", 0.7689, 0.4411, 0.7742], ["O", 0.5495, 0.7406, 0.5354], ["O", 0.2422, 0.515, 0.9016], ["Al", 0.133, 0.079, 0.9248], ["Ga", 0.6129, 0.1344, 0.8063], ["O", 0.343, 0.405, 0.9791], ["Al", 0.7194, 0.9708, 0.591], ["O", 0.5833, 0.0617, 0.6823], ["Ga", 0.8722, 0.1633, 0.7796], ["Al", 0.9611, 0.6969, 0.5147], ["O", 0.7978, 0.813, 0.9], ["O", 0.0438, 0.4081, 0.9152]]}, "structure_after_r2scan": {"lattice_angstrom": [[11.336, 0.0, 0.0], [0.0, 11.336, 0.0], [0.0, 0.0, 31.972]], "sites_fractional": [["Ga", 0.0062, 0.0185, 0.4389], ["Ga", 0.2156, 0.2353, 0.4475], ["Ga", 0.9824, 0.4987, 0.4472], ["Ga", 0.1665, 0.7518, 0.4661], ["Ga", 0.5059, 0.0177, 0.4432], ["Ga", 0.7352, 0.2116, 0.4454], ["Ga", 0.511, 0.5118, 0.4311], ["Ga", 0.7303, 0.7342, 0.4431], ["As", 0.1228, 0.3851, 0.4029], ["As", 0.3639, 0.1302, 0.401], ["As", 0.1256, 0.8727, 0.4028], ["As", 0.3609, 0.6292, 0.3981], ["As", 0.6324, 0.3635, 0.4011], ["As", 0.8703, 0.1253, 0.3944], ["As", 0.622, 0.8793, 0.4009], ["As", 0.8667, 0.6225, 0.3992], ["Ga", 0.0015, 0.2561, 0.3556], ["Ga", 0.2519, 0.997, 0.3557], ["Ga", 0.9982, 0.75, 0.3564], ["Ga", 0.2512, 0.5001, 0.3544], ["Ga", 0.496, 0.2498, 0.3556], ["Ga", 0.7469, 0.9971, 0.3536], ["Ga", 0.4954, 0.7467, 0.3558], ["Ga", 0.7474, 0.4957, 0.3543], ["As", 0.125, 0.125, 0.3103], ["As", 0.375, 0.375, 0.3103], ["As", 0.125, 0.625, 0.3103], ["As", 0.375, 0.875, 0.3103], ["As", 0.625, 0.125, 0.3103], ["As", 0.875, 0.375, 0.3103], ["As", 0.625, 0.625, 0.3103], ["As", 0.875, 0.875, 0.3103], ["Ga", 0.0, 0.0, 0.2659], ["Ga", 0.25, 0.25, 0.2659], ["Ga", 0.0, 0.5, 0.2659], ["Ga", 0.25, 0.75, 0.2659], ["Ga", 0.5, 0.0, 0.2659], ["Ga", 0.75, 0.25, 0.2659], ["Ga", 0.5, 0.5, 0.2659], ["Ga", 0.75, 0.75, 0.2659], ["As", 0.125, 0.375, 0.2216], ["As", 0.375, 0.125, 0.2216], ["As", 0.125, 0.875, 0.2216], ["As", 0.375, 0.625, 0.2216], ["As", 0.625, 0.375, 0.2216], ["As", 0.875, 0.125, 0.2216], ["As", 0.625, 0.875, 0.2216], ["As", 0.875, 0.625, 0.2216], ["Ga", 0.0, 0.25, 0.1773], ["Ga", 0.25, 0.0, 0.1773], ["Ga", 0.0, 0.75, 0.1773], ["Ga", 0.25, 0.5, 0.1773], ["Ga", 0.5, 0.25, 0.1773], ["Ga", 0.75, 0.0, 0.1773], ["Ga", 0.5, 0.75, 0.1773], ["Ga", 0.75, 0.5, 0.1773], ["As", 0.125, 0.125, 0.133], ["As", 0.375, 0.375, 0.133], ["As", 0.125, 0.625, 0.133], ["As", 0.375, 0.875, 0.133], ["As", 0.625, 0.125, 0.133], ["As", 0.875, 0.375, 0.133], ["As", 0.625, 0.625, 0.133], ["As", 0.875, 0.875, 0.133], ["Ga", 0.0056, 0.9973, 0.0886], ["Ga", 0.2493, 0.2506, 0.0885], ["Ga", 0.9984, 0.4988, 0.0891], ["Ga", 0.2538, 0.7494, 0.0889], ["Ga", 0.5045, 0.0058, 0.087], ["Ga", 0.747, 0.2465, 0.0877], ["Ga", 0.5011, 0.5007, 0.0866], ["Ga", 0.7507, 0.7481, 0.0883], ["As", 0.1194, 0.3726, 0.0441], ["As", 0.3796, 0.1373, 0.0435], ["As", 0.1301, 0.8688, 0.0433], ["As", 0.3806, 0.6366, 0.0411], ["As", 0.6147, 0.3639, 0.0415], ["As", 0.8817, 0.1221, 0.0447], ["As", 0.6395, 0.8822, 0.0425], ["As", 0.8753, 0.6206, 0.0439], ["Ga", 0.9855, 0.259, 0.9978], ["Ga", 0.2745, 0.9864, 0.0054], ["Ga", 0.012, 0.7319, 0.9994], ["Ga", 0.2325, 0.5162, 0.0047], ["Ga", 0.4649, 0.2777, 0.9882], ["Ga", 0.8071, 0.9633, 0.0], ["Ga", 0.4958, 0.7843, 0.9986], ["Ga", 0.7699, 0.4671, 0.0053], ["O", 0.3258, 0.8389, 0.5668], ["O", 0.7564, 0.27, 0.9109], ["Ga", 0.8636, 0.0162, 0.5159], ["Al", 0.9413, 0.4217, 0.6579], ["Ga", 0.7914, 0.4221, 0.5235], ["Ga", 0.3616, 0.1951, 0.8576], ["O", 0.2926, 0.2458, 0.8085], ["O", 0.7354, 0.8177, 0.7252], ["O", 0.6637, 0.5188, 0.5386], ["O", 0.5035, 0.2131, 0.7654], ["Ga", 0.9737, 0.2485, 0.5035], ["Ga", 0.8323, 0.6712, 0.7104], ["O", 0.7132, 0.724, 0.5909], ["Al", 0.2979, 0.8984, 0.5163], ["O", 0.6535, 0.315, 0.5171], ["O", 0.1928, 0.5008, 0.5664], ["Ga", 0.8561, 0.1482, 0.9192], ["O", 0.4135, 0.6513, 0.6182], ["O", 0.0152, 0.195, 0.8001], ["Ga", 0.9538, 0.9775, 0.6492], ["Ga", 0.1514, 0.8099, 0.5767], ["O", 0.9303, 0.9251, 0.4772], ["O", 0.6996, 0.1033, 0.7535], ["Ga", 0.1593, 0.8383, 0.8641], ["Al", 0.6322, 0.7986, 0.9066], ["Ga", 0.149, 0.3368, 0.8845], ["O", 0.8803, 0.3705, 0.9786], ["O", 0.1819, 0.2475, 0.5863], ["Al", 0.382, 0.6115, 0.7691], ["O", 0.1257, 0.1613, 0.8778], ["O", 0.9075, 0.5495, 0.5361], ["O", 0.7211, 0.1363, 0.5875], ["Ga", 0.3661, 0.4306, 0.9235], ["O", 0.9799, 0.7581, 0.5666], ["Al", 0.5136, 0.5659, 0.8548], ["O", 0.8306, 0.9226, 0.6154], ["Ga", 0.0837, 0.5754, 0.9174], ["O", 0.8182, 0.4805, 0.8649], ["O", 0.11, 0.5699, 0.6975], ["O", 0.0146, 0.4482, 0.7685], ["O", 0.6323, 0.66, 0.8766], ["O", 0.7898, 0.0185, 0.9457], ["O", 0.2491, 0.062, 0.9549], ["Ga", 0.6177, 0.4589, 0.7353], ["Ga", 0.3707, 0.7277, 0.6692], ["O", 0.795, 0.7266, 0.4984], ["O", 0.2139, 0.6148, 0.7812], ["O", 0.4538, 0.5602, 0.9071], ["O", 0.0752, 0.1578, 0.4643], ["Ga", 0.9398, 0.8364, 0.795], ["Ga", 0.5956, 0.5709, 0.9329], ["Ga", 0.5307, 0.4195, 0.5304], ["O", 0.124, 0.9583, 0.6019], ["O", 0.5101, 0.1446, 0.949], ["O", 0.5255, 0.3668, 0.9402], ["Ga", 0.4205, 0.0131, 0.9319], ["Ga", 0.2249, 0.5722, 0.8418], ["O", 0.4487, 0.5008, 0.4874], ["O", 0.3981, 0.9028, 0.9771], ["Ga", 0.0255, 0.4619, 0.5622], ["O", 0.3109, 0.8262, 0.8478], ["O", 0.5282, 0.2014, 0.8587], ["O", 0.3836, 0.5803, 0.8263], ["O", 0.342, 0.6137, 0.7087], ["O", 0.8938, 0.3332, 0.5593], ["O", 0.7447, 0.225, 0.8189], ["Ga", 0.5929, 0.2441, 0.9099], ["Ga", 0.3221, 0.5172, 0.6025], ["O", 0.9588, 0.7176, 0.7482], ["Ga", 0.6854, 0.6776, 0.5386], ["O", 0.4008, 0.4113, 0.5658], ["O", 0.9104, 0.7149, 0.6589], ["O", 0.6205, 0.3339, 0.7005], ["O", 0.4961, 0.7138, 0.7676], ["Ga", 0.9241, 0.2022, 0.6813], ["O", 0.2421, 0.365, 0.7422], ["O", 0.3061, 0.2955, 0.8981], ["Ga", 0.1251, 0.0951, 0.5699], ["O", 0.8231, 0.1691, 0.4939], ["O", 0.5922, 0.6488, 0.4552], ["Ga", 0.4337, 0.9281, 0.8478], ["Al", 0.4969, 0.9373, 0.6617], ["O", 0.8393, 0.3095, 0.646], ["Ga", 0.3869, 0.3236, 0.77], ["O", 0.1204, 0.6793, 0.8686], ["Ga", 0.8296, 0.6548, 0.8724], ["O", 0.8567, 0.0505, 0.6901], ["O", 0.1473, 0.8376, 0.5168], ["O", 0.9187, 0.8534, 0.9754], ["O", 0.3496, 0.0454, 0.879], ["Al", 0.1875, 0.2705, 0.6427], ["O", 0.4612, 0.467, 0.7574], ["O", 0.9785, 0.1128, 0.5446], ["O", 0.5879, 0.7257, 0.9548], ["O", 0.6738, 0.6073, 0.7168], ["O", 0.716, 0.9745, 0.5356], ["Ga", 0.2471, 0.4794, 0.6999], ["O", 0.0889, 0.3625, 0.5175], ["O", 0.0032, 0.1564, 0.9504], ["Ga", 0.0577, 0.644, 0.6492], ["Ga", 0.4678, 0.786, 0.585], ["O", 0.2375, 0.1369, 0.6611], ["O", 0.3274, 0.7623, 0.4828], ["O", 0.9964, 0.5123, 0.6186], ["O", 0.8785, 0.9829, 0.7775], ["Ga", 0.5918, 0.1845, 0.7159], ["O", 0.3414, 0.8932, 0.6594], ["O", 0.1794, 0.7102, 0.6225], ["O", 0.4095, 0.9845, 0.4888], ["Ga", 0.8578, 0.7623, 0.6063], ["O", 0.243, 0.0466, 0.5338], ["Ga", 0.8641, 0.4383, 0.9205], ["O", 0.5374, 0.9864, 0.8109], ["Ga", 0.858, 0.2152, 0.5976], ["O", 0.8832, 0.3865, 0.4739], ["Ga", 0.3777, 0.1263, 0.5196], ["O", 0.5571, 0.9137, 0.6093], ["O", 0.9022, 0.0493, 0.8757], ["O", 0.7294, 0.5097, 0.9509], ["O", 0.9235, 0.6093, 0.9191], ["O", 0.8798, 0.5016, 0.7006], ["O", 0.1502, 0.4188, 0.8344], ["O", 0.5778, 0.4335, 0.8431], ["O", 0.8868, 0.2608, 0.7345], ["O", 0.5198, 0.794, 0.6843], ["O", 0.8732, 0.7222, 0.8245], ["O", 0.9759, 0.1315, 0.6281], ["Al", 0.5953, 0.7401, 0.7285], ["Ga", 0.0719, 0.5999, 0.7542], ["Ga", 0.0315, 0.0753, 0.8399], ["Ga", 0.2029, 0.9827, 0.6563], ["O", 0.0664, 0.9182, 0.8232], ["Ga", 0.4553, 0.6689, 0.4888], ["O", 0.2731, 0.4134, 0.6475], ["O", 0.0574, 0.3183, 0.6712], ["O", 0.4987, 0.1528, 0.5524], ["Ga", 0.7753, 0.972, 0.7314], ["Al", 0.8784, 0.4129, 0.746], ["O", 0.6114, 0.1217, 0.4682], ["Ga", 0.9021, 0.9094, 0.9175], ["Ga", 0.7247, 0.3903, 0.8297], ["Ga", 0.6451, 0.1493, 0.5294], ["O", 0.0774, 0.9245, 0.9094], ["O", 0.3072, 0.2638, 0.4968], ["Ga", 0.2432, 0.3523, 0.5424], ["O", 0.1216, 0.6205, 0.9739], ["O", 0.0724, 0.9206, 0.6809], ["O", 0.0464, 0.6409, 0.4776], ["Ga", 0.1269, 0.3283, 0.7874], ["O", 0.5247, 0.9064, 0.899], ["O", 0.7479, 0.4397, 0.7738], ["O", 0.5304, 0.73, 0.5355], ["O", 0.2296, 0.5079, 0.9015], ["Al", 0.1224, 0.074, 0.9247], ["Ga", 0.5962, 0.1353, 0.8077], ["O", 0.3329, 0.4024, 0.9795], ["Al", 0.6977, 0.9785, 0.5912], ["O", 0.5592, 0.0572, 0.6843], ["Ga", 0.853, 0.16, 0.7801], ["Al", 0.9423, 0.692, 0.5169], ["O", 0.7863, 0.8081, 0.8996], ["O", 0.0289, 0.4024, 0.915]]}, "definitions": "The barrier for holes is the channel's valence edge less the insulator's, and that for electrons is the insulator's conduction edge less the channel's. By our own rule, the glass's valence edge passes over one filled level for every 20 anions, which in oxides usually puts it 0.2 to 0.7 eV under the highest, and with nitrogen can put it further. Its conduction edge passes over up to as many empty levels that are spread over fewer than ten atoms.", "run_times": ["r²SCAN and HSE06 on the channel's crystal in our DFT code (8 atoms): 46 s on 16 vCPUs (Intel Xeon).", "melt, quench and vibrations of the glass with PET-MAD, 6 runs (125 atoms): 2,249 to 2,821 s each on 4 vCPUs (AMD EPYC).", "r²SCAN relaxation of the glass in our DFT code, 6 runs (125 atoms): 115 to 425 s each on 16 vCPUs (AMD EPYC, Intel Xeon).", "levels of the glass in our DFT code, once with HSE06 and twice with dielectric-dependent PBE0, 6 runs (125 atoms): 427 to 849 s each on 16 vCPUs (AMD EPYC, Intel Xeon).", "melt and quench of the insulator on the channel with PET-MAD, 10 runs (250 atoms): 1,284 to 1,690 s each on 16 vCPUs (AMD EPYC).", "r²SCAN relaxation of the stack in our DFT code, 10 runs (250 atoms): 217 to 850 s each on 16 vCPUs (AMD EPYC, Intel Xeon)."]}